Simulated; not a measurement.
{"material": "amorphous SiO₂/largely crystalline HfO₂ with an oxide layer of 75% Ca and 25% Sr", "family": "dipole layers between amorphous silica and largely crystalline hafnia", "design": {"dopant": "Sr", "codopant": "Ca", "share": 75}, "added_cations_1e14_per_cm2": {"Ca": 5.44, "Sr": 1.81}, "method": "Learned potentials made this structure. NEP89 quenched the two films, and PET-MAD relaxed them, and then, with every mass set to 25 u, melted the middle of the stack at 5000 K, held it at 3200 K for 4.5 ps, cooled it to 1400 K in 9 ps and then to 100 K, and relaxed it. r²SCAN at 500 eV (PAW, Γ point, dipole correction) then relaxed it for up to 12 steps, towards 0.12 eV/Å. Atoms tagged 0 stayed where the potentials put them, and those tagged 2 moved as one body. The undoped stacks' and crystalline oxides' values were calculated beforehand in the DFT code, with the same PAW files. A threshold shift is the vacuum step of a blank, which is the same stack with a layer of HfO₂, less this stack's.", "check_against_measurements": "This method missed its check: for six elements, differences between mean shifts were 0.32 V off, where 0.25 was allowed and predicting no change gives 0.44. That supports a large change's direction, and not its size. The other quantities are unchecked. No measured shift was compared for Ca. Measured with Sr alone, in other stacks: the most negative of five caps of unknown dose (Kirsch et al., Applied Physics Letters, 2008), whose shifts were 0.25 to 0.6 V in size (Sivasubramani et al., VLSI Symposium 2007).", "limits": "There is no silicon channel, gate metal or fixed charge, and the layer was put at the interface by hand. The potentials have no explicit long-range electrostatics. PET-MAD's energies favour large dipoles more than r²SCAN's do, so it probably exaggerates differences between layers. The slab's free faces can set its gap. The melt's height is fixed by an assumed volume for each oxide, which the added thickness mostly repeats.", "note": "This is one small glass. Its step scatters from glass to glass by 0.6 to 1.2 V, depending on the layer, so only the mean of many is a prediction. A state's shares are as the DFT code divides it among the atoms, and another division would give other shares.", "zero_of_the_shifts": "The blank only adds HfO₂ to HfO₂, which should shift nothing, yet its vacuum step lies 0.26 ± 0.05 V from that of the stack with no layer, for an unknown cause. So the zero of these shifts is unsure by about that much, and those from the blank were mostly more negative than the measured ones.", "threshold_shift_of_all_cells_V": {"mean": -0.994, "standard_error": 0.088, "cells": 128, "mean_from_the_stack_with_no_layer": -0.729}, "r2SCAN": {"vacuum_step_hafnia_less_silica_eV": 0.444, "slab_gap_eV": 3.826, "highest_filled_state_shares": {"O": 0.95, "Si": 0.0, "Hf": 0.05, "Ca": 0.0, "Sr": 0.0}, "lowest_empty_state_shares": {"O": 0.7, "Si": 0.23, "Hf": 0.0, "Ca": 0.05, "Sr": 0.01}, "threshold_shift_V": -1.795, "largest_force_left_eV_per_angstrom": 0.118, "dopants": {"Ca": {"effective_coordination_number": 4.48, "oxygen_bond_angstrom": 2.282, "share_of_its_oxygens_on_Si": 0.52, "share_of_its_oxygens_on_Hf": 0.52}, "Sr": {"effective_coordination_number": 4.39, "oxygen_bond_angstrom": 2.483, "share_of_its_oxygens_on_Si": 0.44, "share_of_its_oxygens_on_Hf": 0.67}}, "Si_O_Si_bridges": 42, "oxygens_on_one_Si": 12, "O_O_bonds": 0}, "structure_from_the_learned_potentials": {"cell_angstrom": [10.5, 10.5, 29.0], "elements": "O O O O Si O O Si O Si O Si O O O O O Si Si O O Si Si Si O Si O O O Si O O O Si Si O O O Si O Si O O Si O Si O O Si O O O O O Si O O O O O O Si O Si Si O O O Si O O Si O O Hf O O O O O Hf O Hf Hf O O O Hf Hf O Hf Hf O O Hf Hf O O O O O O O O O Hf O O Hf Hf O O O O O O O Hf O O O Hf Hf Hf O Hf Hf O O O Hf O O O Hf O O O Hf O Hf O Hf O O O Ca O O O O O Ca Ca Ca Ca Sr O Sr Ca", "tags": "1110101011001110101010100111111101010000011100000000000110011100111100011122121222121121222221111111221212212122121121211121112222122112211121221111111111111111", "positions_angstrom": [[3.691, 5.322, 11.896], [7.795, 8.147, 10.052], [9.785, 1.813, 12.359], [5.884, 2.443, 5.742], [9.284, 3.072, 16.122], [0.564, 1.267, 5.657], [1.846, 0.082, 14.744], [8.22, 1.629, 8.542], [8.946, 5.962, 9.421], [4.3, 4.077, 12.846], [4.979, 0.571, 7.507], [3.121, 4.092, 7.925], [8.387, 10.275, 11.7], [0.579, 8.56, 10.328], [1.479, 7.953, 12.759], [8.508, 2.124, 5.502], [9.327, 8.005, 12.221], [9.2, 8.319, 6.119], [1.719, 8.15, 9.244], [8.0, 7.351, 5.513], [5.458, 0.797, 10.144], [5.835, 0.018, 8.76], [7.988, 8.708, 11.616], [1.862, 1.843, 9.019], [3.276, 1.653, 5.873], [4.419, 8.051, 9.144], [8.483, 1.964, 10.074], [3.512, 4.675, 9.372], [10.139, 3.836, 10.594], [3.408, 5.867, 10.404], [8.13, 5.101, 11.807], [2.126, 6.662, 9.826], [7.012, 6.582, 7.79], [9.392, 5.263, 10.827], [3.934, 6.487, 6.412], [3.125, 8.968, 9.505], [9.583, 1.3, 7.739], [5.411, 6.386, 5.717], [4.66, 1.943, 6.692], [0.157, 7.94, 5.47], [6.974, 6.236, 6.189], [7.444, 1.374, 13.586], [3.116, 1.856, 10.013], [9.894, 2.274, 10.794], [1.915, 0.639, 7.927], [9.534, 1.0, 6.135], [1.792, 3.168, 8.057], [2.84, 7.321, 5.552], [8.152, 7.243, 8.75], [7.395, 0.229, 8.354], [2.162, 9.77, 5.666], [4.149, 7.168, 7.853], [7.429, 4.682, 5.87], [3.195, 5.057, 6.637], [1.643, 8.293, 6.049], [10.228, 1.728, 16.28], [4.673, 6.943, 10.32], [9.048, 9.944, 5.868], [7.467, 2.858, 7.784], [6.702, 8.341, 12.464], [4.714, 2.834, 11.852], [8.758, 0.622, 13.056], [4.41, 3.12, 7.781], [1.981, 0.748, 6.282], [4.268, 1.443, 11.079], [0.645, 1.536, 10.075], [5.683, 8.947, 8.893], [3.78, 0.476, 12.259], [7.337, 3.072, 6.176], [9.196, 7.953, 7.722], [1.437, 8.235, 7.646], [0.309, 7.625, 11.727], [1.939, 5.774, 17.518], [0.382, 8.474, 19.784], [2.164, 0.512, 23.102], [0.412, 6.911, 23.526], [9.363, 3.519, 17.75], [2.168, 9.759, 21.518], [9.644, 10.325, 14.142], [5.665, 9.766, 21.515], [9.163, 0.513, 23.1], [5.665, 7.239, 21.715], [0.333, 1.883, 18.393], [5.664, 0.516, 23.099], [7.4, 8.964, 19.719], [0.395, 3.344, 19.856], [5.664, 1.989, 21.709], [9.193, 4.94, 19.372], [7.415, 8.353, 21.998], [7.415, 4.47, 23.471], [5.664, 5.765, 23.103], [0.416, 3.098, 22.0], [3.916, 4.47, 23.475], [0.491, 5.871, 19.618], [0.347, 9.935, 15.853], [4.087, 2.122, 18.105], [3.848, 6.556, 15.722], [3.931, 3.354, 19.828], [7.426, 5.925, 19.644], [2.307, 8.337, 17.95], [0.414, 4.468, 23.472], [9.165, 7.234, 21.706], [8.84, 1.059, 18.564], [7.418, 6.913, 23.525], [5.987, 0.934, 18.307], [7.415, 3.103, 21.998], [2.164, 7.231, 21.712], [5.717, 4.579, 13.505], [3.913, 8.351, 22.002], [9.294, 9.799, 19.406], [7.415, 9.721, 23.473], [0.413, 9.718, 23.469], [9.274, 6.19, 17.751], [2.164, 1.982, 21.711], [5.624, 3.494, 17.874], [3.841, 5.862, 19.335], [3.912, 6.911, 23.53], [5.677, 4.912, 19.375], [9.166, 1.984, 21.711], [1.352, 0.258, 17.54], [2.137, 2.957, 17.914], [2.13, 4.661, 19.282], [3.914, 3.102, 22.0], [5.446, 9.725, 19.331], [5.71, 5.971, 17.587], [2.108, 9.755, 19.344], [2.164, 5.762, 23.104], [5.664, 4.517, 21.517], [3.914, 1.662, 23.526], [3.916, 9.72, 23.475], [7.35, 2.332, 18.084], [7.413, 1.663, 23.524], [9.162, 9.762, 21.515], [0.484, 0.535, 19.86], [3.924, 7.1, 17.615], [9.165, 4.511, 21.514], [0.414, 1.66, 23.53], [3.885, 8.591, 19.951], [0.478, 7.242, 17.914], [3.699, 0.501, 19.199], [9.164, 5.764, 23.098], [4.216, 2.041, 16.104], [0.415, 8.348, 21.997], [2.167, 4.51, 21.519], [9.772, 3.953, 14.909], [3.239, 3.896, 14.01], [6.223, 6.301, 12.035], [0.178, 6.042, 11.462], [0.666, 7.966, 15.871], [5.348, 8.634, 17.685], [9.518, 8.973, 17.592], [7.462, 3.366, 19.79], [1.933, 6.598, 14.676], [7.421, 7.43, 17.87], [5.003, 4.573, 15.81], [1.67, 10.211, 12.62], [5.217, 0.654, 14.357], [7.67, 2.77, 16.068], [1.932, 2.448, 15.351], [7.944, 3.609, 13.52]]}, "structure_after_r2SCAN": {"cell_angstrom": [10.5, 10.5, 29.0], "elements": "O O O O Si O O Si O Si O Si O O O O O Si Si O O Si Si Si O Si O O O Si O O O Si Si O O O Si O Si O O Si O Si O O Si O O O O O Si O O O O O O Si O Si Si O O O Si O O Si O O Hf O O O O O Hf O Hf Hf O O O Hf Hf O Hf Hf O O Hf Hf O O O O O O O O O Hf O O Hf Hf O O O O O O O Hf O O O Hf Hf Hf O Hf Hf O O O Hf O O O Hf O O O Hf O Hf O Hf O O O Ca O O O O O Ca Ca Ca Ca Sr O Sr Ca", "tags": "1110101011001110101010100111111101010000011100000000000110011100111100011122121222121121222221111111221212212122121121211121112222122112211121221111111111111111", "positions_angstrom": [[3.244, 5.286, 11.837], [7.731, 8.049, 10.096], [9.618, 1.948, 12.328], [5.884, 2.443, 5.742], [9.291, 3.696, 15.507], [0.564, 1.267, 5.657], [1.472, 0.09, 13.967], [8.22, 1.629, 8.542], [9.052, 5.976, 9.262], [4.193, 4.232, 12.711], [4.979, 0.571, 7.507], [3.121, 4.092, 7.925], [8.426, 10.339, 11.495], [0.445, 8.568, 10.268], [1.548, 7.894, 12.535], [8.508, 2.124, 5.502], [9.292, 8.071, 12.252], [9.2, 8.319, 6.119], [1.596, 8.126, 9.23], [8.0, 7.351, 5.513], [5.532, 0.925, 10.074], [5.835, 0.018, 8.76], [7.994, 8.799, 11.608], [1.862, 1.843, 9.019], [3.276, 1.653, 5.873], [4.314, 8.058, 9.165], [8.476, 2.041, 10.041], [3.523, 4.71, 9.337], [10.202, 3.86, 10.473], [3.21, 5.868, 10.368], [8.011, 5.091, 11.472], [1.96, 6.606, 9.675], [7.012, 6.582, 7.79], [9.383, 5.252, 10.682], [3.934, 6.487, 6.412], [3.0, 8.944, 9.558], [9.583, 1.3, 7.739], [5.411, 6.386, 5.717], [4.66, 1.943, 6.692], [0.157, 7.94, 5.47], [6.974, 6.236, 6.189], [7.125, 1.438, 13.184], [3.11, 1.762, 10.017], [9.888, 2.325, 10.771], [1.915, 0.639, 7.927], [9.534, 1.0, 6.135], [1.792, 3.168, 8.057], [2.84, 7.321, 5.552], [8.152, 7.243, 8.75], [7.395, 0.229, 8.354], [2.162, 9.77, 5.666], [4.149, 7.168, 7.853], [7.429, 4.682, 5.87], [3.195, 5.057, 6.637], [1.643, 8.293, 6.049], [10.324, 2.443, 15.58], [4.479, 6.955, 10.358], [9.048, 9.944, 5.868], [7.467, 2.858, 7.784], [6.684, 8.525, 12.458], [4.596, 2.973, 11.744], [8.529, 0.749, 12.881], [4.41, 3.12, 7.781], [1.981, 0.748, 6.282], [4.356, 1.509, 11.06], [0.639, 1.537, 10.081], [5.586, 8.97, 8.998], [3.996, 0.472, 12.208], [7.337, 3.072, 6.176], [9.196, 7.953, 7.722], [1.437, 8.235, 7.646], [0.235, 7.628, 11.703], [1.888, 6.1, 16.906], [0.345, 8.867, 19.175], [2.123, 0.868, 22.455], [0.37, 7.267, 22.879], [9.295, 3.972, 17.168], [2.126, 10.115, 20.87], [9.116, 10.43, 14.122], [5.624, 10.122, 20.867], [9.122, 0.87, 22.453], [5.623, 7.595, 21.068], [0.299, 2.311, 17.672], [5.623, 0.872, 22.451], [7.362, 9.364, 19.08], [0.373, 3.693, 19.201], [5.623, 2.345, 21.061], [9.125, 5.317, 18.799], [7.374, 8.709, 21.351], [7.374, 4.827, 22.824], [5.623, 6.122, 22.456], [0.375, 3.455, 21.353], [3.874, 4.826, 22.827], [0.467, 6.213, 19.037], [0.2, 9.97, 15.331], [4.094, 2.418, 17.502], [3.834, 7.09, 15.206], [3.919, 3.739, 19.214], [7.361, 6.299, 19.068], [2.187, 8.755, 17.266], [0.373, 4.825, 22.824], [9.124, 7.59, 21.058], [8.826, 1.431, 17.802], [7.376, 7.269, 22.878], [6.013, 1.364, 17.87], [7.374, 3.459, 21.35], [2.123, 7.588, 21.065], [5.626, 4.898, 13.108], [3.872, 8.707, 21.355], [9.262, 10.232, 18.781], [7.374, 10.077, 22.826], [0.372, 10.074, 22.821], [9.203, 6.559, 17.195], [2.123, 2.338, 21.063], [5.562, 3.88, 17.174], [3.781, 6.23, 18.716], [3.871, 7.268, 22.883], [5.618, 5.272, 18.766], [9.124, 2.341, 21.063], [1.235, 0.624, 16.808], [2.177, 3.279, 17.273], [2.112, 4.973, 18.658], [3.873, 3.458, 21.352], [5.421, 10.126, 18.721], [5.677, 6.461, 17.067], [2.04, 10.156, 18.692], [2.123, 6.118, 22.456], [5.623, 4.873, 20.869], [3.873, 2.018, 22.879], [3.875, 10.076, 22.828], [7.343, 2.74, 17.426], [7.372, 2.019, 22.876], [9.121, 10.118, 20.868], [0.451, 0.938, 19.159], [3.891, 7.6, 17.113], [9.124, 4.867, 20.867], [0.373, 2.016, 22.882], [3.863, 8.91, 19.229], [0.423, 7.536, 17.401], [3.658, 0.866, 18.66], [9.123, 6.121, 22.45], [4.211, 1.712, 15.68], [0.374, 8.704, 21.35], [2.126, 4.867, 20.872], [9.535, 4.689, 14.314], [3.342, 4.12, 14.044], [6.304, 6.498, 11.754], [0.065, 6.064, 11.428], [0.5, 8.041, 15.327], [5.324, 9.152, 16.964], [9.469, 9.279, 17.036], [7.421, 3.745, 19.141], [1.821, 6.474, 14.484], [7.42, 7.832, 17.298], [5.059, 5.199, 15.346], [1.998, 10.037, 12.011], [5.361, 0.067, 14.356], [7.699, 3.206, 15.441], [2.081, 2.229, 14.766], [7.655, 3.657, 13.168]]}, "run_times": ["melt and quench of 2 cells with the learned potential PET-MAD, 64 runs (160 atoms): 1,913 to 5,039 s each on 4 vCPUs (AMD EPYC, Intel Xeon).", "r²SCAN relaxation, 128 runs (160 atoms): 140 to 830 s each on 16 vCPUs (AMD EPYC, Intel Xeon).", "HSE06 single point, 4 runs (160 atoms): 437 to 638 s each on 16 vCPUs (AMD EPYC)."]}